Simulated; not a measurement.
{"step": "CHNC(CH3)NC* → CNC(CH3)NC* + H*", "face": "CoSi(100)", "about": "Part of a network of reactions for the thermal atomic layer deposition of CoSi on itself. The slab was cut from the crystal at rev-vdW-DF2's lattice (a = 4.419 Å), and is 7.5 Å thick, with its lowest 50% of atoms held and Co and Si outermost. In rev-vdW-DF2 it had the lowest surface energy, by only 1 to 3%, of 29 endings of 6 low-index faces that aren't polar, each in its smallest cell, at chemical potentials midway between those of the film's equilibria with its two neighbouring solids. In rev-vdW-DF2's tests of this slab with Cl, CO and an adatom, a finer k-mesh than the energies' moved an energy of adsorption by up to 0.008 eV (0.5%), a wider cell (where the site was the same) by 0.005 eV (0.3%), and more held layers by 0.01 eV (0.7%), where the percentages are of those energies' mean size. The clean slab has no moment in rev-vdW-DF2, but r²SCAN+rVV10 has a magnetic state that is 20 meV an atom lower, which isn't used.", "method": "Plane-wave PAW DFT in our DFT code. rev-vdW-DF2 made the structures and vibrations, from starts that learned potentials proposed, and r²SCAN+rVV10, optB88-vdW and RPBE are single points on those structures. optB88-vdW is close kin to rev-vdW-DF2, so their agreement shows little, and RPBE has no dispersion, so it binds large fragments too weakly. A star marks what is adsorbed. Each fragment is alone in its cell on a clean face, where a film that grows is crowded and rough. Energies are electronic, with no zero-point energy unless they say so. The slab is Co48Si48, with its lowest 48 atoms held, in a cell of 1.17 nm² by 25 Å, with a dipole correction. Its k-mesh is 2×2 shifted for structures and 3×3 for energies, which are extrapolated from a Gaussian smearing of 0.2 eV. Each energy had a search for lower electronic states. rev-vdW-DF2's also tested for a magnet, and the other methods have spin only where it found one. Wavenumbers are with the slab held still, so by the reduced mass the stretch of a bond to one of its atoms is too low, by up to about half where that atom is much the lighter. Reactants and products are each at their lowest found, and apart, from runs that aren't among those timed here. Atoms count as bonded within 1.22 times the sum of their covalent radii plus 0.1 Å, and hollows of different stacking aren't told apart.", "search": "The learned potential PET-MAD began 18 scans and 40 guesses with the bonds half made, and refined the lowest, which it also tried at 24 other places. Another learned potential climbed from 32 copies of the lowest tops. DFT tried 3 of the lowest paths, and a lower one may exist. Moves between sites and conformers are taken to be faster than the step. One calculator jumped between all these structures, which is the likely cause of any warning on its trajectory's energy.", "known_errors": ["Against 15 barriers of small molecules on Ru, Rh, Ir and NiAl, derived from measurements (three are those of functionals that match molecular beams, one of them RPBE), the mean absolute error was 0.41 eV (46% of the mean size) in rev-vdW-DF2, 0.50 (55%) in r²SCAN+rVV10, 0.35 (39%) in optB88-vdW and 0.16 (18%) in RPBE. On average rev-vdW-DF2 put the 7 from the gas 0.56 eV (77%) too low, the 5 splittings on the surface 0.29 eV (31%) too low and the 3 recombinations 0.28 eV (22%) too high. In rev-vdW-DF2, 29 differences between them of over 0.2 eV (0.87 on average) were 58% off, and 86% had the right sign. So rev-vdW-DF2 missed our pass mark (0.2 eV and 25%, with differences under 50% off and 85% right in sign). RPBE met it. Trends between faces are barely tested. No measured case had a halogen, a precursor or a large ligand, or was on Mo or a silicide.", "A random 162 steps were searched again on PET-MAD alone, about three times as hard and from another seed. In rev-vdW-DF2 its top was over 0.1 eV lower (about 14% of a typical barrier) in 24, and that much higher in 11. Only 10 of the lower ones were converged saddles that lead to the products, and those were at most 0.5 eV lower.", "As a test of the program alone, VASP made r²SCAN+rVV10 single points on the same structures for 1099 steps of smaller fragments without spin. Its barriers differed from our DFT code's by a mean 0.004 eV (0.6% of their mean size), and by at most 0.03."], "outcome": "The top is a saddle that was converged on DFT's forces, with a negative curvature along its mode. DFT relaxations from its two sides gave the structures before and after it. Those could stop at 0.05 eV/Å, so either may be a shelf and no true minimum.", "top_above_the_reactants_eV": {"rev-vdW-DF2": 0.77, "r²SCAN+rVV10": 0.78, "optB88-vdW": 0.8, "RPBE": 0.52, "range": "0.28 eV, 39% of their mean size (0.03 eV without RPBE)"}, "reaction_energy_eV": {"rev-vdW-DF2": 0.4, "r²SCAN+rVV10": 0.41, "optB88-vdW": 0.37, "RPBE": 0.12, "range": "0.29 eV, 89% of their mean size (0.04 eV without RPBE)", "signs": "agree"}, "rates": {"about": "By transition-state theory, at kT/h over the highest in free energy of the top and the two sides, with no tunnelling, diffusion or count of equivalent paths. Where two fragments meet, a constant is per site, and is to be multiplied by both coverages. The adsorbate's atoms vibrate harmonically on a rigid slab, with imaginary modes and those under 50 cm⁻¹ raised to that, which understates the entropy of what is loosely bound.", "°C": [200, 300, 400], "forward": {"rev-vdW-DF2_zero_point_change_to_the_top_eV": -0.15, "rev-vdW-DF2_prefactor_over_the_top_at_300_°C_per_s": "2.8e+13", "log10_rate_constant_per_s": {"rev-vdW-DF2": [6.8, 8.0, 8.9], "r²SCAN+rVV10": [6.6, 7.9, 8.8], "optB88-vdW": [6.4, 7.7, 8.6], "RPBE": [9.4, 10.2, 10.7], "range": [3.0, 2.5, 2.1], "range_without_RPBE": [0.4, 0.3, 0.3]}}, "backward": {"rev-vdW-DF2_zero_point_change_to_the_top_eV": 0.0, "rev-vdW-DF2_prefactor_over_the_top_at_300_°C_per_s": "2.3e+12", "log10_rate_constant_per_s": {"rev-vdW-DF2": [8.4, 9.1, 9.6], "r²SCAN+rVV10": [8.4, 9.1, 9.6], "optB88-vdW": [7.8, 8.6, 9.2], "RPBE": [8.1, 8.8, 9.4], "range": [0.6, 0.5, 0.4], "range_without_RPBE": [0.6, 0.5, 0.4]}}}, "in_rev-vdW-DF2": {"apart": {"CHNC(CH3)NC*": "C to 1 Co; N to 1 Co; C to 1 Co and 1 Si", "CNC(CH3)NC*": "C to 1 Co (×2)", "H*": "H to 1 Co and 1 Si"}, "along_the_path": {"before": {"eV_against_the_top_on_the_structures_mesh": -0.05, "parting_C9–H10_Å": 1.17, "bonded": "C to 1 Co; C to 1 Co and 1 Si; H to 1 Co"}, "top": {"eV_against_the_top_on_the_structures_mesh": 0.0, "parting_C9–H10_Å": 1.42, "bonded": "C to 1 Co; C to 1 Co and 1 Si; H to 1 Co"}, "after": {"eV_against_the_top_on_the_structures_mesh": -0.22, "parting_C9–H10_Å": 2.16, "bonded": "C to 1 Co; C to 1 Co and 1 Si; H to 1 Co"}}, "at_the_top": {"bonds_to_the_slab_Å": {"C1–Co(s)": [1.74], "C9–Co(s)": [1.87], "C9–Si(s)": [1.92], "H10–Co(s)": [1.5]}, "own_bonds_Å": {"C1–N2": 1.23, "N2–C3": 1.37, "C3–C4": 1.49, "C3–N8": 1.31, "N8–C9": 1.31}, "bader_charge_e": -0.99, "bader_charges_e": {"C1": 0.54, "N2": -1.35, "C3": 1.05, "C4": 0.05, "N8": -1.2, "C9": -0.18}, "work_function_eV": {"clean": 4.79, "with_it": 4.28}, "d_band_centre_of_the_bonded_atoms_when_clean_eV": -1.05, "largest_move_of_a_slab_atom_Å": 0.15, "wavenumbers_cm-1": "337i 37 95 112 131 194 244 330 396 411 421 440 514 562 607 654 845 985 1007 1244 1295 1364 1413 1424 1464 1755 2034 2948 3000 3064", "structure_Å": "C1 0.00 0.00 1.71; N2 -0.41 0.20 2.85; C3 -1.47 0.81 3.45; C4 -1.70 0.55 4.90; H5 -2.67 0.96 5.21; H6 -0.91 1.03 5.50; H7 -1.66 -0.53 5.11; N8 -2.26 1.62 2.78; C9 -2.31 1.84 1.49; H10 -2.60 3.23 1.53; Co(s) 0.42 -0.27 0.05; Si(s) -1.79 0.71 0.03; Co(s) -2.76 2.97 0.06"}}, "run_times": ["a search for a fragment's poses with the learned potential PET-MAD (106 atoms): 781 s on 16 vCPUs (AMD EPYC).", "a search for a step's saddles with the learned potential PET-MAD (106 atoms): 2,922 s on 16 vCPUs (Intel Xeon).", "rev-vdW-DF2 search for a saddle and its ends in our DFT code, with the learned potential PET-MAD choosing the steps (106 atoms): 707 s on 16 vCPUs (AMD EPYC).", "rev-vdW-DF2 relaxation of a slab in our DFT code (96 atoms): 26 s on 16 vCPUs (AMD EPYC).", "rev-vdW-DF2 single point on a slab in our DFT code, with a search for lower electronic states, 3 runs (96 to 106 atoms): 18 to 496 s each on 16 vCPUs (AMD EPYC).", "r²SCAN+rVV10 single point on a slab in our DFT code, with a search for lower electronic states, 2 runs (96 to 106 atoms): 173 to 484 s each on 16 vCPUs (AMD EPYC, Intel Xeon).", "optB88-vdW single point on a slab in our DFT code, with a search for lower electronic states, 2 runs (96 to 106 atoms): 42 to 82 s each on 16 vCPUs (AMD EPYC, Intel Xeon).", "RPBE single point on a slab in our DFT code, with a search for lower electronic states, 2 runs (96 to 106 atoms): 36 to 48 s each on 16 vCPUs (AMD EPYC).", "searches for saddles and their ends with a learned potential, and not DFT (106 atoms): 36 s on one shared H100.", "rev-vdW-DF2 force constants of an adsorbate by finite differences in our DFT code, 2 runs (106 atoms): 1,124 to 2,052 s each on 16 vCPUs (Intel Xeon)."]}